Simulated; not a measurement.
{"formula": "Dy3WO6(BO3)", "space_group": "P6_3", "property": "piezoelectric response", "method": {"name": "r²SCAN, from the Berry phases and stresses of strained cells, the Born charges and the vibrations at Γ, at 0 K", "program": "our DFT code", "known_error": "In our tests of r²SCAN on three crystals like wurtzite, d₃₃ was 2 to 20% from the measured one, and a soft crystal's coefficients, or those whose electrons' and atoms' parts largely cancel, can be much further off; none of those tests used our PAW files with 4f in the core."}, "notes": ["The coefficients are the independent ones of one domain, in Voigt's notation, with x along a and y in the plane of a and b. e is for a held strain, and d for a free crystal. Both change sign in the inverted crystal.", "The values leave out spin–orbit coupling.", "The remaining notes are on the crystal's structure and ground state.", "Dy is calculated as trivalent, with its 4f electrons held in the core, so their moment and levels are left out. Its PAW file is pslibrary's, regenerated with an added f projector that was set by agreement with VASP.", "The gap in r²SCAN is usually too narrow, but the 4f levels that are left out, above all Pr's and Tb's, can really lie inside a wide gap, and make the real one narrower still.", "The ground state's values with spin–orbit coupling are our DFT code's without it, plus the changes that VASP finds in r²SCAN, since our DFT code can't add it with our PAW files that hold 4f electrons in the core."], "caution": "Some of these results are doubtful; see the notes after them.", "values": {"largest_longitudinal_e_C_per_m2": 0.72, "largest_longitudinal_d_pC_per_N": 4.7, "largest_shear_d_pC_per_N": 10.8, "size_of_hydrostatic_d_pC_per_N": 2.4, "largest_longitudinal_g_mV_m_per_N": 33.8, "largest_thickness_coupling_k2_percent": 1.7, "largest_shear_thickness_coupling_k2_percent": 5.3, "largest_clamped_film_e31f_C_per_m2": 0.72, "largest_harvesting_figure_GPa": 3.8, "e_C_per_m2": {"e14": -0.25, "e15": 0.66, "e31": 0.29, "e33": 0.42}, "d_pC_per_N": {"d14": -4.2, "d15": 10.8, "d31": 0.6, "d33": 1.3}, "elastic_constants_GPa": {"C11": 232, "C12": 91.0, "C13": 87.1, "C33": 255, "C44": 60.7}}, "structure": {"cell": {"a": 8.443, "c": 5.335}, "sites": [["Dy", "6c", 0.083, 0.358, 0], ["W", "2b", "1/3", "2/3", 0.458], ["B", "2a", 0, 0, 0.3348], ["O", "6c", 0.0543, 0.182, 0.3444], ["O", "6c", 0.1328, 0.6183, 0.2234], ["O", "6c", 0.1974, 0.7321, 0.6661]], "relaxed_in": "r²SCAN", "starting_structure": "a calculated one from the Materials Project"}, "ground_state": {"method": "r²SCAN", "program": "our DFT code", "energy_above_hull_meV_per_atom": 9, "magnetic_order_without_4f_moments": "none"}, "notes_on_the_results": {"notes": ["The longitudinal e is largest in size along any direction 48° from c, at +0.72 C/m². Of that, −0.03 comes from the electrons with the atoms held, and +0.75 from the atoms' shifts, to which the vibration at 154 cm⁻¹ (62% O, 23% Dy and 12% W, by kinetic energy) gives +0.39.", "A plate's most nearly longitudinal thickness vibration has a coupling k² of up to 1.7%, with the plate's normal along any direction 49° from c. Along it, the static permittivity with the cell held is 15.0, and the stiffness against stretching is 225 GPa. A shear thickness vibration's k² is up to 5.3%, with the normal along any direction normal to c. Its motion is along (x, y, z) = (0.00, 0.00, 1.00) if the normal lies along x, with an e of 0.66 C/m² in size and a stiffness at zero field of 60.7 GPa. The static permittivity along that normal is 14.4.", "In a film that its substrate holds in the plane, the transverse coefficient e₃₁,f, which is the charge on its faces for a stretch in the plane, is up to 0.72 C/m² in size, with the film's normal along any direction 61° from c. With that normal, e₃₁,f is −0.72 C/m² for a stretch along (x, y, z) = (−0.46, 0.32, 0.83) if the normal lies between x and z, against −0.05 for one across that. Of the −0.72, +0.02 comes from the electrons with the atoms held, and −0.74 from the atoms' shifts. The harvesting figure e₃₁,f²/ε is up to 3.8 GPa, with the normal along any direction 61° from c, where the film's relative permittivity is 15.1.", "In size, the largest longitudinal d is 4.7 pC/N, along any direction 52° from c. The largest voltage coefficient g of a plate with electrodes on its faces, which is d over the free crystal's permittivity, both along its normal, is 33.8 mV m/N, along any direction 53° from c. The largest shear coefficient of any cut is 10.8 pC/N in size, with the field along any direction normal to c, and the shear in a plane that contains the field. The hydrostatic coefficient, which is the polarisation that an equal pressure on all sides gives, is 2.4 pC/N in size. For a field along the polar axis, in whichever sense gives the larger result, the least of the three principal strain coefficients is 0.6 pC/N. That is no further from zero than its error of 0.8 pC/N, so its sign isn't settled."]}, "run_times": {"this_property": ["Our DFT code, r²SCAN DFPT Γ-point phonons, permittivity and Born charges with their ground state (28 atoms, 45 k-points): 5.6 min on 16 vCPUs (AMD EPYC).", "Our DFT code, r²SCAN single point with Berry-phase polarisation, 3 runs (28 atoms, 45 k-points): 18 s each on 4 vCPUs (Intel Xeon), summing to 54 s.", "Our DFT code, r²SCAN single point with Berry-phase polarisation, 2 runs (28 atoms, 45 k-points): 9 to 20 s each on 16 vCPUs.", "Together these used 1.7 vCPU-hours."]}}